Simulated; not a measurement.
{"series": "A free film of a compound in the phase cubic (Fm-3m) with (111) faces, 4 layers of cations thick, at its crystal's own lattice, bare", "what_changes": "the compound", "about": "These values are gathered from the members' own records, and the series may have further members that aren't given here. A pair of members is compared in the methods that have both. The methods disagree on it if two put it in opposite orders, each by more than any stated margin, and it's otherwise too close to tell if one is within that margin. Signs are counted likewise. A percentage is null where the mean size is within the margin. Agreement between methods doesn't show that they're right.", "quantities": [{"quantity": "the mean surface energy of its two faces, in J/m²", "methods_and_checks": ["Single points, in VASP unless another code is named, on r²SCAN+rVV10 structures that the learned potential PET-MAD searched, at 0 K with static nuclei. One-shot HSE06 is HSE06's energy and levels on r²SCAN+rVV10's orbitals, without self-consistency. r²SCAN+rVV10's bare surface energies, as means over Wulff shapes, against 17 measured on oxides, nearly all by calorimetry on powders: 28% off on average (our mark is 25%), and 7 are too large in size; the changes between them are 79% off (mark 50%), and 37 of 49 go the right way. This missed our marks. The measurements disagree too: monoclinic ZrO2 has 3.45 J/m² by its heat of solution (Radha et al., 2009), and 1.93 by that of adsorbing water (Drazin and Castro, 2015). r²SCAN+rVV10's shifts of the outer atoms, against 18 from diffraction on TiO2, Al2O3, MgO and ZnO: 64% off on average (our mark is 40%), and 12 are too large in size; 16 of 18 have the right sign. This missed our marks. A search with twice the effort, from another seed, found a lower form, by over 0.02 J/m², in 0 of 40 bare films that keep their phase. The largest gain was 0.00 J/m², or 0% of their mean surface energy. The records give the forms so found, but a film with no such start may have missed as much."], "members": [{"member": "HfO2", "note": "It keeps its phase only while its symmetry is held.", "r²SCAN+rVV10": 1.341, "r²SCAN": 1.086, "PBEsol": 1.042, "LDA": 1.299, "one-shot HSE06": 0.981, "HSE06": 0.979}, {"member": "ZrO2", "note": "It keeps its phase only while its symmetry is held.", "r²SCAN+rVV10": 1.27, "r²SCAN": 1.035, "PBEsol": 1.022, "LDA": 1.268, "one-shot HSE06": 0.967, "HSE06": 0.969}], "agreement": {"margin": 0.02, "all methods": {"on_each_member's_sign": {"agree": 2, "disagree": 0}, "on_each_pair's_order": {"agree": 0, "disagree": 0, "too_close_to_tell": 1}}, "r²SCAN against r²SCAN+rVV10": {"on_each_member's_sign": {"agree": 2, "disagree": 0}, "on_each_pair's_order": {"agree": 1, "disagree": 0}, "mean_difference": -0.245, "mean_absolute_difference_as_percent_of_the_mean_size": 18.8, "mean_absolute_difference_in_changes_between_members_as_percent_of_their_mean_size": 28.2}, "PBEsol against r²SCAN+rVV10": {"on_each_member's_sign": {"agree": 2, "disagree": 0}, "on_each_pair's_order": {"agree": 0, "disagree": 0, "too_close_to_tell": 1}, "mean_difference": -0.273, "mean_absolute_difference_as_percent_of_the_mean_size": 20.9, "mean_absolute_difference_in_changes_between_members_as_percent_of_their_mean_size": 71.8}, "LDA against r²SCAN+rVV10": {"on_each_member's_sign": {"agree": 2, "disagree": 0}, "on_each_pair's_order": {"agree": 1, "disagree": 0}, "mean_difference": -0.022, "mean_absolute_difference_as_percent_of_the_mean_size": 1.7, "mean_absolute_difference_in_changes_between_members_as_percent_of_their_mean_size": 56.3}, "one-shot HSE06 against r²SCAN+rVV10": {"on_each_member's_sign": {"agree": 2, "disagree": 0}, "on_each_pair's_order": {"agree": 0, "disagree": 0, "too_close_to_tell": 1}, "mean_difference": -0.332, "mean_absolute_difference_as_percent_of_the_mean_size": 25.4, "mean_absolute_difference_in_changes_between_members_as_percent_of_their_mean_size": 80.3}, "HSE06 against r²SCAN+rVV10": {"on_each_member's_sign": {"agree": 2, "disagree": 0}, "on_each_pair's_order": {"agree": 0, "disagree": 0, "too_close_to_tell": 1}, "mean_difference": -0.332, "mean_absolute_difference_as_percent_of_the_mean_size": 25.4, "mean_absolute_difference_in_changes_between_members_as_percent_of_their_mean_size": 85.9}}}, {"quantity": "the film's energy over the compound's usual crystal, in meV per cation", "methods_and_checks": ["Single points, in VASP unless another code is named, on r²SCAN+rVV10 structures that the learned potential PET-MAD searched, at 0 K with static nuclei. One-shot HSE06 is HSE06's energy and levels on r²SCAN+rVV10's orbitals, without self-consistency. r²SCAN+rVV10's bare surface energies, as means over Wulff shapes, against 17 measured on oxides, nearly all by calorimetry on powders: 28% off on average (our mark is 25%), and 7 are too large in size; the changes between them are 79% off (mark 50%), and 37 of 49 go the right way. This missed our marks. The measurements disagree too: monoclinic ZrO2 has 3.45 J/m² by its heat of solution (Radha et al., 2009), and 1.93 by that of adsorbing water (Drazin and Castro, 2015). r²SCAN+rVV10's shifts of the outer atoms, against 18 from diffraction on TiO2, Al2O3, MgO and ZnO: 64% off on average (our mark is 40%), and 12 are too large in size; 16 of 18 have the right sign. This missed our marks. A search with twice the effort, from another seed, found a lower form, by over 0.02 J/m², in 0 of 40 bare films that keep their phase. The largest gain was 0.00 J/m², or 0% of their mean surface energy. The records give the forms so found, but a film with no such start may have missed as much."], "members": [{"member": "HfO2", "note": "It keeps its phase only while its symmetry is held.", "r²SCAN+rVV10": 663.5, "r²SCAN": 606.1, "PBEsol": 561.0, "LDA": 611.9, "one-shot HSE06": 574.9, "HSE06": 573.3}, {"member": "ZrO2", "note": "It keeps its phase only while its symmetry is held.", "r²SCAN+rVV10": 581.0, "r²SCAN": 528.5, "PBEsol": 499.5, "LDA": 537.0, "one-shot HSE06": 511.7, "HSE06": 507.7}], "agreement": {"margin": 3.0, "all methods": {"on_each_member's_sign": {"agree": 2, "disagree": 0}, "on_each_pair's_order": {"agree": 1, "disagree": 0}}, "r²SCAN against r²SCAN+rVV10": {"on_each_member's_sign": {"agree": 2, "disagree": 0}, "on_each_pair's_order": {"agree": 1, "disagree": 0}, "mean_difference": -54.9, "mean_absolute_difference_as_percent_of_the_mean_size": 8.8, "mean_absolute_difference_in_changes_between_members_as_percent_of_their_mean_size": 5.9}, "PBEsol against r²SCAN+rVV10": {"on_each_member's_sign": {"agree": 2, "disagree": 0}, "on_each_pair's_order": {"agree": 1, "disagree": 0}, "mean_difference": -92.0, "mean_absolute_difference_as_percent_of_the_mean_size": 14.8, "mean_absolute_difference_in_changes_between_members_as_percent_of_their_mean_size": 25.5}, "LDA against r²SCAN+rVV10": {"on_each_member's_sign": {"agree": 2, "disagree": 0}, "on_each_pair's_order": {"agree": 1, "disagree": 0}, "mean_difference": -47.8, "mean_absolute_difference_as_percent_of_the_mean_size": 7.7, "mean_absolute_difference_in_changes_between_members_as_percent_of_their_mean_size": 9.2}, "one-shot HSE06 against r²SCAN+rVV10": {"on_each_member's_sign": {"agree": 2, "disagree": 0}, "on_each_pair's_order": {"agree": 1, "disagree": 0}, "mean_difference": -79.0, "mean_absolute_difference_as_percent_of_the_mean_size": 12.7, "mean_absolute_difference_in_changes_between_members_as_percent_of_their_mean_size": 23.4}, "HSE06 against r²SCAN+rVV10": {"on_each_member's_sign": {"agree": 2, "disagree": 0}, "on_each_pair's_order": {"agree": 1, "disagree": 0}, "mean_difference": -81.8, "mean_absolute_difference_as_percent_of_the_mean_size": 13.1, "mean_absolute_difference_in_changes_between_members_as_percent_of_their_mean_size": 20.5}}}, {"quantity": "the film's gap, in eV", "methods_and_checks": ["Single points, in VASP unless another code is named, on r²SCAN+rVV10 structures that the learned potential PET-MAD searched, at 0 K with static nuclei. One-shot HSE06 is HSE06's energy and levels on r²SCAN+rVV10's orbitals, without self-consistency. The crystals' ionisation energies in HSE06, one-shot or self-consistent, against 9 from photoemission on oxides and GaN: 7% off on average (our mark is 10%), and 3 are too large in size; the changes between them are 71% off (mark 50%), and 24 of 27 go the right way. This missed our marks. A search with twice the effort, from another seed, found a lower form, by over 0.02 J/m², in 0 of 40 bare films that keep their phase. The largest gain was 0.00 J/m², or 0% of their mean surface energy. The records give the forms so found, but a film with no such start may have missed as much. One-shot gaps are wider than self-consistent ones by 10% in TiO2, 32% in CeO2, and within 5% of them in our other compounds that had both."], "members": [{"member": "HfO2", "note": "It keeps its phase only while its symmetry is held.", "r²SCAN+rVV10": 4.57, "one-shot HSE06": 5.76, "HSE06": 5.65}, {"member": "ZrO2", "note": "It keeps its phase only while its symmetry is held.", "r²SCAN+rVV10": 4.11, "one-shot HSE06": 5.31, "HSE06": 5.21}], "agreement": {"margin": 0.05, "all methods": {"on_each_member's_sign": {"agree": 2, "disagree": 0}, "on_each_pair's_order": {"agree": 1, "disagree": 0}}, "one-shot HSE06 against r²SCAN+rVV10": {"on_each_member's_sign": {"agree": 2, "disagree": 0}, "on_each_pair's_order": {"agree": 1, "disagree": 0}, "mean_difference": 1.19, "mean_absolute_difference_as_percent_of_the_mean_size": 27.5, "mean_absolute_difference_in_changes_between_members_as_percent_of_their_mean_size": 2.2}, "HSE06 against r²SCAN+rVV10": {"on_each_member's_sign": {"agree": 2, "disagree": 0}, "on_each_pair's_order": {"agree": 1, "disagree": 0}, "mean_difference": 1.09, "mean_absolute_difference_as_percent_of_the_mean_size": 25.1, "mean_absolute_difference_in_changes_between_members_as_percent_of_their_mean_size": 4.3}}}, {"quantity": "the crystal's ionisation energy through the film's faces, as their mean, in eV", "methods_and_checks": ["Single points, in VASP unless another code is named, on r²SCAN+rVV10 structures that the learned potential PET-MAD searched, at 0 K with static nuclei. One-shot HSE06 is HSE06's energy and levels on r²SCAN+rVV10's orbitals, without self-consistency. The crystals' ionisation energies in HSE06, one-shot or self-consistent, against 9 from photoemission on oxides and GaN: 7% off on average (our mark is 10%), and 3 are too large in size; the changes between them are 71% off (mark 50%), and 24 of 27 go the right way. This missed our marks. A search with twice the effort, from another seed, found a lower form, by over 0.02 J/m², in 0 of 40 bare films that keep their phase. The largest gain was 0.00 J/m², or 0% of their mean surface energy. The records give the forms so found, but a film with no such start may have missed as much. One-shot gaps are wider than self-consistent ones by 10% in TiO2, 32% in CeO2, and within 5% of them in our other compounds that had both."], "members": [{"member": "HfO2", "note": "It keeps its phase only while its symmetry is held.", "r²SCAN+rVV10": 7.17, "one-shot HSE06": 7.87, "HSE06": 7.83}, {"member": "ZrO2", "note": "It keeps its phase only while its symmetry is held.", "r²SCAN+rVV10": 7.16, "one-shot HSE06": 7.86, "HSE06": 7.82}], "agreement": {"margin": 0.05, "all methods": {"on_each_member's_sign": {"agree": 2, "disagree": 0}, "on_each_pair's_order": {"agree": 0, "disagree": 0, "too_close_to_tell": 1}}, "one-shot HSE06 against r²SCAN+rVV10": {"on_each_member's_sign": {"agree": 2, "disagree": 0}, "on_each_pair's_order": {"agree": 0, "disagree": 0, "too_close_to_tell": 1}, "mean_difference": 0.7, "mean_absolute_difference_as_percent_of_the_mean_size": 9.8, "mean_absolute_difference_in_changes_between_members_as_percent_of_their_mean_size": null}, "HSE06 against r²SCAN+rVV10": {"on_each_member's_sign": {"agree": 2, "disagree": 0}, "on_each_pair's_order": {"agree": 0, "disagree": 0, "too_close_to_tell": 1}, "mean_difference": 0.66, "mean_absolute_difference_as_percent_of_the_mean_size": 9.2, "mean_absolute_difference_in_changes_between_members_as_percent_of_their_mean_size": null}}}, {"quantity": "the mean surface stress, in N/m", "methods_and_checks": ["Single points, in VASP unless another code is named, on r²SCAN+rVV10 structures that the learned potential PET-MAD searched, at 0 K with static nuclei. One-shot HSE06 is HSE06's energy and levels on r²SCAN+rVV10's orbitals, without self-consistency. It hasn't been checked against measurements. A search with twice the effort, from another seed, found a lower form, by over 0.02 J/m², in 0 of 40 bare films that keep their phase. The largest gain was 0.00 J/m², or 0% of their mean surface energy. The records give the forms so found, but a film with no such start may have missed as much."], "members": [{"member": "HfO2", "note": "It keeps its phase only while its symmetry is held.", "r²SCAN+rVV10": 6.19}, {"member": "ZrO2", "note": "It keeps its phase only while its symmetry is held.", "r²SCAN+rVV10": 5.56}]}]}